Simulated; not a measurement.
{"formula": "Sr3Te2S", "space_group": "I4/mmm", "property": "point defect", "of": {"defect": "interstitial H"}, "method": {"name": "DD-RSH-CAM supercell at one k-point, with the atoms held where r²SCAN+rVV10 left them after a search in PBEsol, and corrected for its size", "program": "VASP 6.6.1, with our DFT code for the band gap and the permittivities, and pydefect 0.10.1 for the correction", "known_error": "Hydrogen's levels were 0.13 eV from measured ones on average in eight semiconductors."}, "notes": ["Charges from +1 to −1 were calculated, in a supercell of 54 atoms whose images lie 13.7 Å apart. There, at one mean-value k-point, away from Γ, VASP relaxed eleven defect structures with PBEsol, and then, with r²SCAN+rVV10, the best at each charge that the defect held. A relaxation stops, often at its first step in the second functional, once it is predicted to gain under 4 meV more in the first or 8 meV in the second, and that gain is counted. One that runs out of steps may have up to 50 meV left. The size correction (after Kumagai and Oba) uses a static permittivity of 10.3 to 15.3 by axis.", "VASP then ran DD-RSH-CAM on four of the defect's structures and on the perfect cell, with the atoms held. Those are the states that were stable in r²SCAN or might become so, and the hybrid hasn't tested any other charge. The valence-band top is the perfect cell's highest level, moved by r²SCAN's step from its k-point to the true top, and the gap of 3.0 eV is DD-RSH-CAM's by our DFT code. These values leave out spin–orbit coupling, which narrows the ground state's gap by 0.26 eV. DD-RSH-CAM's share of exact exchange falls from 100% at short range to 20% at long range, which is the inverse of the crystal's electronic permittivity, and is half way between at 0.4 Å.", "Only its likeliest places were calculated, so a lower one may have been missed. Only the nearest neighbours are listed, so longer bonds may be left out.", "The remaining notes are on the crystal's structure and ground state.", "The gap in r²SCAN+rVV10 is typically 20 to 30% too narrow, by our tests.", "With spin–orbit coupling a gap in r²SCAN+rVV10 is usually too narrow, so it needn't be nearer the real one than the gap without."], "values": {"host_band_gap_eV": 3.03, "stable_charges": [1, -1], "transition_levels": [{"charges": "+1/-1", "above_valence_band_eV": 1.81, "below_conduction_band_eV": 1.22}]}, "structure": {"cell": {"a": 4.589, "c": 19.305}, "sites": [["Sr", "2a", 0, 0, 0], ["Sr", "4e", 0, 0, 0.3433], ["Te", "4e", 0, 0, 0.168], ["S", "2b", 0, 0, 0.5]], "relaxed_in": "r²SCAN+rVV10", "starting_structure": "a calculated one from the Alexandria database"}, "ground_state": {"method": "r²SCAN+rVV10", "program": "our DFT code", "energy_above_hull_meV_per_atom": 64, "magnetic_order": "none"}, "notes_on_the_results": {"notes": ["As the Fermi level rises through the gap, the defect's charge goes from +1 to −1. (+1/−1) lies 1.81 eV above the valence-band top and 1.22 eV below the conduction-band bottom. It takes more than one electron at once (negative U), and there the charge 0 lies 0.84 eV higher.", "Counting from the valence-band top, the study from r²SCAN+rVV10's energies, in HSE06's gap of 2.5 eV, has (+1/−1) at 1.36 eV. That puts (+1/−1) 1.14 eV below HSE06's conduction-band bottom.", "At a charge of +1, it has 1 S at 1.36 Å. At a charge of −1, it has 4 Sr at 2.44 to 2.52 Å and 2 S at 2.97 Å."]}, "run_times": {"this_property": ["Our DFT code, r²SCAN DFPT permittivity and Born charges with their ground state (6 atoms, 72 k-points, further k-points of its own for the field's response): 47 s on 4 vCPUs (Intel Xeon).", "Our DFT code, RPA@r²SCAN dielectric matrix at one q-point with its ground state (6 atoms, 9 k-points, 848 empty bands, 150 eV screening cutoff): 35 s on 16 vCPUs (Intel Xeon).", "Our DFT code, DD-RSH-CAM single point (6 atoms, 75 k-points): 43 s on 16 vCPUs (Intel Xeon).", "Our DFT code, DD-RSH-CAM's screened stand-in single point with band energies (6 atoms, 75 k-points, bands at 3 k-points): 60 s on 16 vCPUs (Intel Xeon).", "Our DFT code, r²SCAN single point, 2 runs (6 atoms): 5 s (75 k-points) and 7 s (243 k-points) on 4 vCPUs (AMD EPYC).", "Our DFT code, r²SCAN single point with band energies, 4 runs (6 atoms): from 5 s (75 k-points, bands at 6 k-points) to 10 s (75 k-points, bands at 50 k-points) on 4 vCPUs, summing to 30 s.", "Our DFT code, HSE06 single point with band energies (6 atoms, 75 k-points, bands at 3 k-points): 66 s on 16 vCPUs (Intel Xeon).", "Our DFT code, r²SCAN DFPT Γ-point phonons, permittivity and Born charges with their ground state (6 atoms, 72 k-points, further k-points of its own for the field's response): 26 s on 16 vCPUs (Intel Xeon).", "pydefect, finite-size charge corrections, 18 runs: 2 to 3 s each on 4 vCPUs (AMD EPYC), summing to 41 s.", "Its runs, timed or not, include those on the perfect crystal, and the semilocal search for the defect's structures."]}}